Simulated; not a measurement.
{"formula": "ZrIr5Al4", "space_group": "P4/mmm", "property": "orbital make-up of the electronic states", "method": {"name": "r²SCAN, with Löwdin's projections of the states", "program": "our DFT code", "known_error": "In our tests on 61 crystals, our DFT code and VASP agreed within 0.05 eV on a centre and 1 point on a share nine times in ten, but another choice of orbitals often changes a share by 10 to 60% of itself, and typically moves a centre by 0.1 eV, or by 0.3 for an early metal's d and 0.7 for a metal's p."}, "notes": ["Our DFT code projects the states on free atoms' orbitals, made orthogonal by Löwdin's method, and our own script averages over energy, so counts and shares are approximate.", "A shell's centre is the mean energy of the middle 80% of its filled states, over all its element's atoms, and its marks are the means around their 10% and 90% points. Its count includes its share of the bonds, so a formally empty shell has one too.", "Energies are from the Fermi level, and states are counted down to −12 eV, or −17 for Zr 4d and Al 3p. A shell may have gaps between its marks, so its centre is a mean and needn't be a level. Weight in a distant band can pull a mark far out, and the centre too.", "Densities of states are of both spins, and are converged to about 5%, except beside narrow peaks and in dips. Those at the Fermi level are averaged over about 0.1 eV, so beside a steep edge they take in its tail.", "The rest of the states lies in shells that aren't named, such as most elements' outer s, or in no orbital, as between the atoms. Most metals' empty p shells aren't projected on, so their neighbours' counts and shares take in part of that weight.", "These states are calculated without spin–orbit coupling, which would split Ir 5d."], "values": {"filled_shells": {"Zr 4d": {"electrons_per_atom": 3.0, "centre_eV": -2.79, "lower_mark_eV": -5.1, "upper_mark_eV": -0.6}, "Ir 5d": {"electrons_per_atom": 8.1, "centre_eV": -3.5, "lower_mark_eV": -6.1, "upper_mark_eV": -1.6}, "Al 3p": {"electrons_per_atom": 2.2, "centre_eV": -5.11, "lower_mark_eV": -8.9, "upper_mark_eV": -1.6}}, "states_at_the_fermi_level_per_eV_per_atom": 0.21, "mean_states_per_eV_per_atom_in_ranges_from_the_fermi_level": {"−1.5 to 0 eV": 0.37, "−0.3 to 0 eV": 0.19, "0 to 0.3 eV": 0.25, "0 to 1.5 eV": 0.36}, "shares_at_the_fermi_level_percent": {"Ir 5d": 41, "Zr 4d": 36, "Al 3p": 12, "the rest": 11}, "states_at_the_fermi_level_per_eV_per_atom_of_its_element": {"Zr 4d": 0.74, "Ir 5d": 0.17, "Al 3p": 0.063}}, "structure": {"cell": {"a": 2.977, "c": 16.052}, "sites": [["Zr", "1a", 0, 0, 0], ["Ir", "1d", 0.5, 0.5, 0.5], ["Ir", "2h", 0.5, 0.5, 0.123], ["Ir", "2h", 0.5, 0.5, 0.3133], ["Al", "2g", 0, 0, 0.2144], ["Al", "2g", 0, 0, 0.4053]], "relaxed_in": "r²SCAN", "starting_structure": "a calculated one from the Alexandria database"}, "ground_state": {"method": "r²SCAN", "program": "our DFT code", "energy_above_hull_meV_per_atom": 0, "magnetic_order": "none"}, "notes_on_the_results": {"notes": ["Within 1.5 eV of the Fermi level the density of states, per eV and atom and averaged over about 0.1 eV, is highest (0.79) at the lower end of that range. Within 1.5 eV of the Fermi level it is lowest (0.19) at −0.15 eV."]}, "run_times": {"this_property": ["Our DFT code, r²SCAN single point with density of states (10 atoms, 432 k-points, 1,936-point k-mesh for the density of states): 14 s on 16 vCPUs (AMD EPYC)."]}}